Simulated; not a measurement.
{"formula": "Na2Y2SnS6", "space_group": "C2/m", "property": "refractive index and optical absorption", "method": {"name": "r²SCAN by independent particles, moved to HSE06's gap, without excitons, local fields, phonons or spin–orbit coupling", "program": "dft", "known_error": "In our tests on 54 crystals with direct gaps over 1.2 eV, it missed the refractive index measured below the gap by 3% on average, while Abbe numbers were about a quarter too high, and absorption near the edge was often only half the measured."}, "notes": ["The onsets share the error of HSE06's gap. In our tests on 150 semiconductors to which it gave 1 to 4 eV, HSE06 missed the measured gap by 0.3 eV on average, and was up to about 1 eV too narrow in ionic ones.", "Coordinates of k are in the reciprocal axes of the conventional cell.", "The remaining notes are on the crystal's structure and ground state.", "The gap in r²SCAN is typically 20 to 30% too narrow, by our tests."], "values": {"refractive_index_at_long_wavelengths": 2.29, "electronic_permittivity": 5.25, "refractive_index_at_589_nm": 2.46, "refractive_index_at_589_nm_by_polarisation": {"perpendicular to the ab plane": 2.28, "along a": 2.55, "along b": 2.55}, "birefringence_at_long_wavelengths": 0.179, "birefringence_at_589_nm": 0.272, "abbe_number": null, "onset_of_direct_absorption_at_1_per_μm_eV": 2.69, "onset_above_band_gap_eV": 0.34, "onset_of_direct_absorption_at_10_per_μm_eV": 2.87, "direct_absorption_at_589_nm_per_μm": 0, "efficiency_of_an_ideal_solar_cell_0.5_μm_thick_by_direct_absorption_percent": 7.9}, "structure": {"cell": {"a": 6.766, "b": 11.671, "c": 7.067, "beta": 107.92}, "sites": [["Na", "4g", 0, 0.167, 0], ["Y", "4h", 0, 0.3329, 0.5], ["Sn", "2c", 0, 0, 0.5], ["S", "4i", 0.238, 0, 0.2824], ["S", "8j", 0.2301, 0.1603, 0.7211]], "relaxed_in": "r²SCAN", "starting_structure": "a calculated one from the Alexandria database"}, "ground_state": {"method": "r²SCAN", "program": "dft", "energy_above_hull_meV_per_atom": 46, "magnetic_order": "none"}, "notes_on_the_results": {"notes": ["Every transition is moved up by 0.56 eV, which makes the least direct gap 2.58 eV, as in HSE06. The band gap in HSE06 is 2.35 eV, and without phonons nothing is absorbed between the two.", "The transition across r²SCAN's least direct gap, at a point near k = (0.29, 1, −0.26), is forbidden or nearly so: its Kane energy 2|p|²/m is under 0.01 eV. The first transition at that point whose mean Kane energy is 1 eV or more lies 2.24 eV higher.", "Some polarisation reaches 1 per μm at 2.66 eV, and at 2.75 eV all of them do, a spread of 0.08 eV. The first polarisation lies along b and the last nearly perpendicular to the ab plane, 90° apart.", "Up to 10 eV, the mean ε₂, smoothed by 0.1 eV, has peaks of 3.3 at 3.1 eV and 11 at 7.2 eV.", "The mean index rises by 0.2225 from 656 to 486 nm, for an Abbe number of 6.6, which doesn't count, since the crystal absorbs at or near those wavelengths.", "Sunlight (AM1.5G) offers 8.2 mA/cm² above the band gap of 2.35 eV, of which a film 500 nm thick on a mirror, with no reflection at its front, absorbs 4.2 by direct transitions. With only the radiative loss of a perfect absorber with that gap, a film's efficiency would be 7.9%."]}, "run_times": {"this_property": ["HSE06 single point with band energies (11 atoms, 36 k-points, bands at 7 k-points): 22 s on 16 vCPUs (Intel Xeon).", "r²SCAN single point with independent-particle optics (11 atoms, 64 k-points, 105 bands, k·p interpolation between the k-points): 79 s on 4 vCPUs (Intel Xeon).", "r²SCAN single point with independent-particle optics (11 atoms, 64 k-points, 1 k-point for the optics, 30 empty bands): 20 s on 4 vCPUs (Intel Xeon).", "Together these used 12 vCPU-minutes."]}}